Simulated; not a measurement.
{"material": "amorphous Pr₀.₆Zr₀.₄O₁.₀₃N₀.₄₄ on 4H-SiC", "family": "amorphous insulators on GaN and silicon carbide", "design": {"channel": "4H-SiC", "host": "Pr", "guest": "Zr", "share": 0.4, "nitrogen": 0.3}, "what": "one cell of amorphous Pr₀.₆Zr₀.₄O₁.₀₃N₀.₄₄", "formula": "Pr24Zr16N18O41", "method": "Quenched from the melt with the learned potential PET-MAD, which also gave the vibrations, and relaxed with its cell in r²SCAN (our DFT code). The gap with vibrations is from one snapshot, so its difference from the gap at rest is noisy. A gap is at Γ. It passes over one filled level for every 20 anions, and up to as many empty ones that are spread over fewer than ten atoms. The optical permittivity is from r²SCAN in VASP.", "check_against_measurements": {"summary": "Barriers for holes were compared with 18 photoemission values from three groups, mostly of simple oxides on GaN. A change of insulator within one group's values was 0.63 eV off, against 1.03 eV for predicting no change, but among the metal oxides alone it was hardly better than predicting no change. Barriers for electrons failed the same check (1.6 eV off, no better than no change), and oxynitrides, the interface's own dipole and the other properties are unchecked.", "properties": {"barrier for holes": {"bar": "missed, with an error in a change of 0.63 eV, where 0.5 was allowed and predicting no change gives 1.03", "least_change_taken_as_resolved": "0.65 eV"}}, "failed": {"barrier for electrons": "an error in a change of 1.63 eV, against a bar of 0.50 and 1.60 for predicting no change"}}, "known_limit": "Against 12 measured cases on GaN and SiC, ten of this method's conduction edges were within about 0.8 eV, as often high as low. MgO's was about 3 eV too low, and that of an oxide of Al and Ti 1.5 eV too high. So a change in the barrier for electrons between insulators was no better than predicting none. Where our DFT code holds a lanthanide's 4f shell in the core, it uses pslibrary's PAW files with an added f projector. That projector was set by agreement with VASP, so a repeat in VASP isn't wholly independent.", "caveats": ["The learned potential treated Pr as La. DFT has Pr with its 4f shell in the core, so the edges leave out any 4f levels.", "By our own rule, a cell is partly crystallised if its cations' strongest Bragg peak is over half a perfect crystal's. Glassy ones have 0.15 to 0.4 of it, and some lie between.", "The hybrid's gaps of these glasses can miss those of real films by about 2 eV either way. Silica's is 9.9 eV against a measured 8.9 (Afanas'ev and Stesmans, 2000), and MgO's barriers on GaN are 2.3 eV for holes and 0.1 for electrons, against a measured 1.2 and 2.8 (Supardan and colleagues, 2019)."], "quench_ps": 14.1, "partly_crystallised": false, "density_g_cm3": 5.839, "optical_permittivity_zz": 5.088, "gap_ev": {"r2scan": 2.372, "hse06": 3.073, "dielectric_dependent_pbe0": 3.418, "dielectric_dependent_pbe0_with_vibrations": 3.575}, "cations": {"Pr": {"anions_around": 6.25, "median_bond_angstrom": 2.486}, "Zr": {"anions_around": 5.438, "median_bond_angstrom": 2.118}}, "largest_force_left_ev_angstrom": 0.067, "structure_from_learned_potential": {"lattice_angstrom": [[11.847, 0.0, 0.0], [0.0, 11.847, 0.0], [0.0, 0.0, 11.847]], "sites_fractional": [["Pr", 0.1823, 0.2529, 0.1446], ["Pr", 0.6442, 0.0568, 0.78], ["Pr", 0.7815, 0.5539, 0.1046], ["Zr", 0.285, 0.4396, 0.6332], ["Zr", 0.2432, 0.2165, 0.7915], ["O", 0.8357, 0.3266, 0.7533], ["O", 0.0015, 0.2895, 0.1591], ["Pr", 0.9433, 0.3668, 0.3321], ["O", 0.5028, 0.9773, 0.9151], ["O", 0.176, 0.1482, 0.3282], ["O", 0.0632, 0.0178, 0.4773], ["N", 0.536, 0.1297, 0.1868], ["O", 0.8224, 0.149, 0.9136], ["Pr", 0.1136, 0.9476, 0.2937], ["O", 0.6048, 0.6278, 0.0767], ["N", 0.4225, 0.2669, 0.3664], ["O", 0.7792, 0.4532, 0.2848], ["O", 0.1488, 0.1308, 0.6612], ["Zr", 0.0274, 0.4289, 0.5994], ["N", 0.9623, 0.5291, 0.7387], ["Zr", 0.4997, 0.3285, 0.7784], ["O", 0.0637, 0.5441, 0.3148], ["Pr", 0.0823, 0.7167, 0.0049], ["O", 0.4889, 0.7543, 0.4387], ["Pr", 0.5648, 0.9083, 0.5127], ["N", 0.2629, 0.7065, 0.1124], ["Zr", 0.7839, 0.52, 0.7762], ["Pr", 0.6932, 0.5426, 0.4397], ["O", 0.9833, 0.7695, 0.8324], ["O", 0.8433, 0.4521, 0.9396], ["O", 0.752, 0.6626, 0.8559], ["O", 0.3839, 0.4957, 0.5097], ["O", 0.9043, 0.4903, 0.4932], ["Zr", 0.3802, 0.8908, 0.8025], ["N", 0.8859, 0.7388, 0.0984], ["Zr", 0.7407, 0.3034, 0.9167], ["Pr", 0.8202, 0.7796, 0.709], ["Zr", 0.1259, 0.1906, 0.5004], ["O", 0.2951, 0.0529, 0.8327], ["N", 0.1477, 0.5689, 0.5886], ["Pr", 0.6325, 0.2971, 0.268], ["O", 0.7435, 0.8964, 0.8441], ["O", 0.7199, 0.6858, 0.296], ["O", 0.3997, 0.4842, 0.7582], ["Pr", 0.1126, 0.9306, 0.6611], ["Pr", 0.0073, 0.6805, 0.4361], ["Pr", 0.8636, 0.1526, 0.1293], ["O", 0.5332, 0.4866, 0.296], ["Pr", 0.4415, 0.1322, 0.0049], ["N", 0.4187, 0.7632, 0.9139], ["N", 0.1709, 0.5925, 0.8653], ["Pr", 0.0459, 0.4265, 0.9107], ["O", 0.6908, 0.9332, 0.3587], ["O", 0.0257, 0.0101, 0.0925], ["O", 0.4563, 0.0645, 0.4853], ["N", 0.5894, 0.2211, 0.6674], ["O", 0.3211, 0.6066, 0.3239], ["Zr", 0.813, 0.8146, 0.2298], ["Pr", 0.8921, 0.9117, 0.9649], ["Zr", 0.1936, 0.5622, 0.2067], ["N", 0.2815, 0.4172, 0.1923], ["N", 0.3624, 0.2802, 0.6541], ["O", 0.3725, 0.2865, 0.8908], ["N", 0.9736, 0.2538, 0.5342], ["O", 0.6408, 0.4253, 0.8218], ["Pr", 0.5026, 0.6814, 0.2438], ["Zr", 0.6157, 0.9797, 0.2074], ["Pr", 0.6134, 0.791, 0.9654], ["Zr", 0.0804, 0.6516, 0.7321], ["O", 0.5191, 0.904, 0.7005], ["N", 0.8008, 0.0591, 0.6307], ["O", 0.1763, 0.3564, 0.5036], ["O", 0.168, 0.795, 0.4039], ["N", 0.8108, 0.193, 0.3218], ["N", 0.2767, 0.0281, 0.1078], ["O", 0.735, 0.309, 0.0851], ["O", 0.9948, 0.7765, 0.609], ["N", 0.1408, 0.2115, 0.9361], ["Pr", 0.76, 0.269, 0.5751], ["Pr", 0.9497, 0.1575, 0.7494], ["Pr", 0.3094, 0.6943, 0.4997], ["Zr", 0.1556, 0.0333, 0.9703], ["N", 0.4993, 0.8631, 0.1509], ["O", 0.7401, 0.6071, 0.6282], ["O", 0.5887, 0.2203, 0.8975], ["O", 0.0298, 0.0018, 0.8373], ["N", 0.7576, 0.9485, 0.1195], ["O", 0.2143, 0.8724, 0.9332], ["Pr", 0.3553, 0.576, 0.9253], ["Pr", 0.8603, 0.0371, 0.441], ["O", 0.6205, 0.3488, 0.4716], ["Pr", 0.3761, 0.0925, 0.3043], ["Zr", 0.3404, 0.8501, 0.0607], ["Zr", 0.4763, 0.2319, 0.5329], ["Zr", 0.3806, 0.4328, 0.3424], ["O", 0.2728, 0.8252, 0.6766], ["O", 0.9391, 0.8616, 0.335], ["O", 0.1416, 0.3582, 0.734], ["O", 0.0763, 0.5337, 0.0752]]}, "structure_after_r2scan": {"lattice_angstrom": [[11.692, -0.341, 0.213], [-0.341, 11.915, -0.354], [0.213, -0.354, 11.761]], "sites_fractional": [["Pr", 0.163, 0.2582, 0.1161], ["Pr", 0.6691, 0.0622, 0.7892], ["Pr", 0.7395, 0.5487, 0.1304], ["Zr", 0.3201, 0.4406, 0.6456], ["Zr", 0.2519, 0.2099, 0.7801], ["O", 0.8851, 0.2974, 0.788], ["O", 0.9799, 0.2979, 0.1446], ["Pr", 0.928, 0.3673, 0.3243], ["O", 0.5155, 0.9877, 0.9066], ["O", 0.1641, 0.1607, 0.3079], ["O", 0.0602, 0.0281, 0.4534], ["N", 0.5435, 0.1343, 0.1821], ["O", 0.8101, 0.1494, 0.922], ["Pr", 0.0934, 0.9764, 0.2424], ["O", 0.5836, 0.6382, 0.0733], ["N", 0.4424, 0.2697, 0.3787], ["O", 0.7717, 0.4702, 0.3129], ["O", 0.1533, 0.1281, 0.6445], ["Zr", 0.0675, 0.4395, 0.5793], ["N", 0.9603, 0.5066, 0.7104], ["Zr", 0.5146, 0.326, 0.7841], ["O", 0.0549, 0.5896, 0.2404], ["Pr", 0.0497, 0.6698, 0.0612], ["O", 0.5036, 0.7279, 0.4475], ["Pr", 0.5406, 0.9068, 0.5132], ["N", 0.2947, 0.6741, 0.1145], ["Zr", 0.788, 0.5683, 0.791], ["Pr", 0.6363, 0.5616, 0.4575], ["O", 0.9066, 0.7149, 0.8254], ["O", 0.8406, 0.4866, 0.942], ["O", 0.676, 0.6787, 0.8286], ["O", 0.4208, 0.5113, 0.5241], ["O", 0.0038, 0.5128, 0.4557], ["Zr", 0.4027, 0.9037, 0.7906], ["N", 0.8615, 0.7244, 0.1052], ["Zr", 0.7579, 0.317, 0.9182], ["Pr", 0.8018, 0.8101, 0.6911], ["Zr", 0.1266, 0.1954, 0.484], ["O", 0.2914, 0.0343, 0.8287], ["N", 0.1939, 0.5695, 0.6331], ["Pr", 0.6316, 0.306, 0.2825], ["O", 0.7521, 0.9014, 0.8611], ["O", 0.6923, 0.6862, 0.295], ["O", 0.4255, 0.4763, 0.7798], ["Pr", 0.1408, 0.9248, 0.5958], ["Pr", 0.0059, 0.7001, 0.4136], ["Pr", 0.8387, 0.1511, 0.1214], ["O", 0.5236, 0.4843, 0.2917], ["Pr", 0.4471, 0.1347, 0.0075], ["N", 0.3783, 0.788, 0.9109], ["N", 0.125, 0.6132, 0.8814], ["Pr", 0.0398, 0.4155, 0.8832], ["O", 0.6826, 0.937, 0.3667], ["O", 0.0031, 0.0378, 0.0876], ["O", 0.4497, 0.0605, 0.4665], ["N", 0.6162, 0.2076, 0.6647], ["O", 0.3106, 0.591, 0.3366], ["Zr", 0.7881, 0.8141, 0.2369], ["Pr", 0.8957, 0.8776, 0.9735], ["Zr", 0.2126, 0.5361, 0.2004], ["N", 0.2651, 0.3824, 0.2351], ["N", 0.3893, 0.2758, 0.6578], ["O", 0.3764, 0.2713, 0.8912], ["N", 0.9827, 0.2725, 0.5195], ["O", 0.6828, 0.4153, 0.785], ["Pr", 0.4787, 0.6788, 0.2398], ["Zr", 0.6017, 0.9847, 0.2203], ["Pr", 0.5997, 0.8006, 0.9655], ["Zr", 0.0552, 0.6529, 0.7371], ["O", 0.56, 0.8953, 0.703], ["N", 0.8243, 0.0169, 0.6397], ["O", 0.2204, 0.3559, 0.5028], ["O", 0.1734, 0.8031, 0.4305], ["N", 0.7998, 0.1961, 0.3227], ["N", 0.2659, 0.048, 0.097], ["O", 0.7352, 0.3321, 0.0894], ["O", 0.0044, 0.7755, 0.6132], ["N", 0.1245, 0.1858, 0.9088], ["Pr", 0.7776, 0.322, 0.612], ["Pr", 0.9627, 0.1224, 0.7616], ["Pr", 0.3123, 0.6881, 0.5122], ["Zr", 0.151, 0.026, 0.9553], ["N", 0.4647, 0.8755, 0.1732], ["O", 0.7595, 0.613, 0.6157], ["O", 0.5985, 0.2383, 0.9016], ["O", 0.0384, 0.9529, 0.8362], ["N", 0.7338, 0.9314, 0.1195], ["O", 0.1328, 0.8512, 0.0673], ["Pr", 0.3145, 0.585, 0.9218], ["Pr", 0.8545, 0.0465, 0.4442], ["O", 0.6308, 0.3619, 0.4944], ["Pr", 0.3664, 0.1091, 0.2955], ["Zr", 0.3178, 0.8391, 0.0738], ["Zr", 0.5027, 0.2225, 0.5338], ["Zr", 0.3714, 0.4193, 0.3647], ["O", 0.3276, 0.8608, 0.6343], ["O", 0.926, 0.8667, 0.3301], ["O", 0.1767, 0.3583, 0.7423], ["O", 0.1718, 0.4611, 0.0384]]}, "run_times": ["r²SCAN and HSE06 on the channel's crystal in our DFT code (8 atoms): 8 s on 16 vCPUs (Intel Xeon).", "melt, quench and vibrations of the glass with PET-MAD, 6 runs (99 atoms): 1,447 to 1,537 s each on 4 vCPUs (AMD EPYC).", "r²SCAN relaxation of the glass in our DFT code, 6 runs (99 atoms): 322 to 1,583 s each on 16 vCPUs (Intel Xeon).", "levels of the glass in our DFT code, once with HSE06 and twice with dielectric-dependent PBE0, 6 runs (99 atoms): 261 to 982 s each on 16 vCPUs (AMD EPYC, Intel Xeon).", "melt and quench of the insulator on the channel with PET-MAD, 10 runs (270 atoms): 1,087 to 1,876 s each on 16 vCPUs (AMD EPYC).", "r²SCAN relaxation of the stack in our DFT code, 10 runs (366 atoms): 332 to 1,128 s each on 16 vCPUs (AMD EPYC, Intel Xeon)."]}